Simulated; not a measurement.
{"formula": "BaCr2(P2O7)2", "space_group": "P-1", "property": "lattice thermal conductivity", "of": {"temperature_K": 300}, "method": {"name": "the phonons' Boltzmann equation with three-phonon, four-phonon and isotope scattering but none by spins, and wave-like tunnelling between branches, on forces from r²SCAN+U", "program": "The DFT code, phono3py 4.13 and FourPhonon 1.3, with our own scripts for the force constants", "known_error": "In our test of r²SCAN near 300 K on 44 crystals that are bonded in three dimensions, it lay typically 13% above single crystals' measured values and 50% above polycrystals', and one in ten was off by a factor of 2. None of those was a metal or a magnet, or held hydrogen."}, "notes": ["The crystal is taken as perfectly ordered, and any mixing of its elements on one kind of site, as in a solid solution, would usually lower the conductivity, and greatly if their masses differ widely.", "The conductivity is a mean over directions, for the perfect lattice as it is at 0 K, whether or not that survives to this temperature.", "The force constants were fitted to the forces in 70 randomly displaced supercells, with Born charges found by perturbation theory with PBEsol+U, on the crystal as relaxed in that, with a U of 2.8 eV on Cr.", "The forces are those of the antiferromagnetic state that was calculated, at 0 K. Heat that the spins carry is left out, and so is their scattering of phonons. That scattering would lower the lattice's part, above all where the spins are disordered. In our test at 300 K, MnF₂, MnO and MnTe, and NiO and Fe₂O₃ with a U, came out at 0.7 to 1.4 times their measured conductivities, but Cr₂O₃ at 3.4 times.", "The strongest bonds set the cubic forces' share, which says little of a loosely held atom.", "The carriers' medians are weighted by the heat that each mode carries, and that of the free path needn't be the product of the other two. These medians follow whichever modes still carry the heat, so more scattering can raise them.", "Branches are counted from the lowest at each wavevector.", "The phonons' mesh has 343 wavevectors, and a listed mode's share of the heat is that of all its equivalent wavevectors together. The modes nearest Γ also stand for the longer waves that the mesh misses, so their shares, and those of the lowest frequencies, depend on the mesh.", "Tunnelling between branches is in the conductivity, and is left out of the shares of the heat and of the medians.", "The grains' walls are taken to scatter every phonon. The values by axis within one grain have the bulk crystal's tunnelling.", "The heat capacity and the diffusivity too are the vibrations' alone.", "Wavevectors q are in the reciprocal axes of the conventional cell.", "The remaining notes are on the crystal's structure and ground state.", "In our tests on oxides, the gap in r²SCAN with a U missed measured ones by 0.5 eV on average, and was about as often too wide as too narrow.", "r²SCAN+U can choose the wrong magnetic order, or give one to a crystal that really has none."], "values": {"conductivity_W_per_m_K": 4.3, "conductivity_by_axis_W_per_m_K": {"a": 4.4, "b": 4.2, "c": 4.3}, "principal_conductivities_W_per_m_K": [4.0, 4.4, 4.5], "isotopically_pure_conductivity_W_per_m_K": 4.3, "conductivity_in_100_nm_grains_W_per_m_K": 3.2, "conductivity_by_axis_within_one_100_nm_grain_W_per_m_K": {"a": 3.5, "b": 3.3, "c": 3.0}, "frequency_below_which_heat_is_carried_in_100_nm_grains_cm-1": {"50%": 107, "90%": 322}, "percent_of_heat_by_the_lowest_three_branches_in_100_nm_grains": 43, "lattice_thermal_diffusivity_mm2_per_s": 2.2, "isochoric_heat_capacity_MJ_per_m3_K": 2.0, "heat_carriers": {"median_free_path_nm": 17, "median_speed_km_per_s": 2.8, "median_lifetime_ps": 6.7, "percent_of_heat_capacity_that_carries_half_the_heat": 1.7}, "frequency_below_which_heat_is_carried_cm-1": {"50%": 80, "90%": 293}, "percent_of_heat_by_frequency_cm-1": {"0 to 50": 30, "50 to 100": 29, "100 to 150": 15, "150 to 200": 7, "200 to 250": 4, "250 to 300": 4, "300 to 350": 4, "350 to 400": 2, "over 400": 3}, "percent_of_heat_by_branch": {"1": 15, "2": 25, "3": 16, "4": 7, "5": 4, "6": 4, "7 to 63": 30}, "modes_that_carry_the_most_heat": [{"branch": 1, "at": "q = (0, 0, 1/7)", "equivalent_wavevectors": 2, "frequency_cm-1": 20, "speed_km_per_s": 3.1, "lifetime_ps": 120, "percent_of_heat": 3.6}, {"branch": 2, "at": "q = (0, 0, 1/7)", "equivalent_wavevectors": 2, "frequency_cm-1": 23, "speed_km_per_s": 3.5, "lifetime_ps": 88, "percent_of_heat": 3.4}, {"branch": 1, "at": "q = (1/7, 0, 0)", "equivalent_wavevectors": 2, "frequency_cm-1": 28, "speed_km_per_s": 3.5, "lifetime_ps": 49, "percent_of_heat": 2.5}, {"branch": 2, "at": "q = (0, 1/7, 0)", "equivalent_wavevectors": 2, "frequency_cm-1": 30, "speed_km_per_s": 3.7, "lifetime_ps": 40, "percent_of_heat": 2.3}, {"branch": 1, "at": "q = (1/7, −1/7, 0)", "equivalent_wavevectors": 2, "frequency_cm-1": 31, "speed_km_per_s": 3.0, "lifetime_ps": 56, "percent_of_heat": 2.1}, {"branch": 3, "at": "q = (0, 1/7, 0)", "equivalent_wavevectors": 2, "frequency_cm-1": 56, "speed_km_per_s": 5.9, "lifetime_ps": 14, "percent_of_heat": 2.0}, {"branch": 3, "at": "q = (0, 0, 1/7)", "equivalent_wavevectors": 2, "frequency_cm-1": 36, "speed_km_per_s": 5.3, "lifetime_ps": 22, "percent_of_heat": 1.9}, {"branch": 2, "at": "q = (0, 1/7, −1/7)", "equivalent_wavevectors": 2, "frequency_cm-1": 37, "speed_km_per_s": 3.5, "lifetime_ps": 33, "percent_of_heat": 1.6}], "heat_capacity_weighted_anharmonic_linewidth_percent_of_frequency": 1.1, "cubic_forces_at_classical_thermal_displacements_percent_of_harmonic": 12, "four_phonon_percent_of_heat_carrying_phonons_scattering": 9, "tunnelling_percent_of_conductivity": 6}, "structure": {"cell": {"a": 6.151, "b": 6.2, "c": 7.812, "alpha": 96.53, "beta": 101.63, "gamma": 105.53}, "sites": [["Ba", "1a", 0, 0, 0], ["Cr", "2i", 0.3746, 0.6916, 0.2263], ["P", "2i", 0.181, 0.4619, 0.805], ["P", "2i", 0.4822, 0.2471, 0.3355], ["O", "2i", 0.0685, 0.684, 0.2703], ["O", "2i", 0.2138, 0.6395, 0.9675], ["O", "2i", 0.2574, 0.6019, 0.6559], ["O", "2i", 0.3156, 0.3649, 0.2386], ["O", "2i", 0.3297, 0.3028, 0.8398], ["O", "2i", 0.4314, 0.0193, 0.2155], ["O", "2i", 0.4664, 0.2329, 0.5226]], "relaxed_in": "r²SCAN+U (U = 1 eV on Cr)", "starting_structure": "a calculated one from the Materials Project"}, "ground_state": {"method": "r²SCAN+U", "program": "dft", "energy_above_hull_meV_per_atom": 0, "magnetic_order": "antiferromagnetic"}, "notes_on_the_results": {"notes": ["The direction of the lowest principal value lies 37° from the normal to a and c.", "The conductivity would be 14% higher without four-phonon scattering, and unchanged in the relaxation-time approximation.", "Our own correction for the longest sound waves, which phono3py's mesh samples poorly, gives 12% of the conductivity.", "Tunnelling isn't calculated again for the mean values without four-phonon scattering, with one isotope of each element and in grains, but is held at 0.27 W/(m K).", "By the fitted force constants, the lowest optical mode at Γ is 65 cm⁻¹, with 76% of its kinetic energy on Ba and 11% on O; and the lowest mode of the waves that double the cell, at q = (1/2, 1/2, 1/2), is 40 cm⁻¹, with 84% of its kinetic energy on Ba and 11% on O. Under 40 cm⁻¹ the fit can be off by tens of cm⁻¹, and can hide a weak instability.", "A separate calculation of its harmonic spectrum, by frozen waves, found no imaginary mode at its own wavevectors."]}, "run_times": {"this_property": ["Drawing of randomly displaced supercells: 6 s on 4 vCPUs (Intel Xeon).", "r²SCAN+U single point, 74 runs (spin-polarised): from 21 s (126 atoms, 2 k-points) to 3.4 min (210 atoms, 6 k-points) on 16 vCPUs (AMD EPYC), summing to 63 min.", "PBEsol+U single point, 2 runs (42 atoms, spin-polarised): 14 s (24 k-points) and 86 s (72 k-points) on 16 vCPUs.", "PBEsol+U relaxation (42 atoms, 24 k-points, spin-polarised, 6 steps): 27 s on 16 vCPUs (Intel Xeon).", "PBEsol+U single point with band energies, 2 runs (42 atoms, 72 k-points, spin-polarised): 46 s (bands at 9 k-points) and 70 s (bands at 78 k-points) on 16 vCPUs.", "PBEsol+U DFPT permittivity and Born charges with their ground state (42 atoms, 24 k-points, spin-polarised): 9.7 min on 16 vCPUs (AMD EPYC).", "phono3py and FourPhonon, phonon Boltzmann transport with three-phonon scattering and randomly sampled four-phonon processes, after a fit of force constants to given forces (21 atoms, 343 three-phonon q-points): 15 min on 16 vCPUs (Intel Xeon).", "Together these used 25 vCPU-hours."]}}